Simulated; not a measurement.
{"formula": "ZnP2", "space_group": "P4_32_12", "property": "point defect", "of": {"defect": "P vacancy", "site": ["P", "8b", 0.0087, 0.0178, 0.374]}, "method": {"name": "r²SCAN supercell at one k-point, searched from several starting structures in PBEsol, corrected for its size, and set against HSE06's band edges", "program": "VASP 6.6.1, with our DFT code for the band edges and the permittivity, and pydefect 0.10.1 for the correction", "known_error": "This sort of defect wasn't checked systematically, but donors' levels deeper than 0.1 eV were 0.4 eV from measured ones on average, and anion vacancies' 0.6 eV; formation energies were 0.5 eV off for Schottky and Frenkel pairs, nearly all in halides, and a like calculation of neutral oxygen vacancies was 0.8 eV off."}, "notes": ["The remaining notes are on the crystal's structure and ground state.", "The gap in r²SCAN is typically 20 to 30% too narrow, by our tests."], "values": {"host_band_gap_eV": 2.15, "stable_charges": [1, 0, -1], "transition_levels": [{"charges": "+1/0", "above_valence_band_eV": 0.76, "below_conduction_band_eV": 1.38}, {"charges": "0/-1", "above_valence_band_eV": 1.37, "below_conduction_band_eV": 0.78}], "formation_energy_with_fermi_level_at_valence_band_top_eV": {"+1": 1.65, "0": 2.41, "-1": 3.78}, "formation_energy_with_fermi_level_in_mid_gap_eV": 2.41, "growth_for_these_energies": {"favours_the_defect": "most", "chemical_potentials_from_elements_at_0_K_eV": {"P": -0.4}, "in_equilibrium_with": ["solid Zn₃P₂ from the Materials Project"]}, "opposite_growth": {"chemical_potentials_from_elements_at_0_K_eV": {"P": 0.0}, "in_equilibrium_with": ["elemental P"], "adds_to_formation_energy_eV": 0.4}, "unpaired_electrons": {"+1": 0, "0": 1, "-1": 0}, "capture_of_a_carrier": {"charge_before": -1, "captures": "hole", "zero_phonon_line_eV": 1.37, "relaxation_energy_eV": 0.35, "mean_phonon_energy_meV": 17, "huang_rhys_factor": 20.5, "classical_barrier_to_nonradiative_capture_eV": 0.73, "emission_peak_if_radiative_eV": 1.02, "emission_width_at_300_K_eV": 0.32}}, "structure": {"cell": {"a": 5.059, "c": 18.432}, "sites": [["Zn", "8b", 0.1374, 0.3457, 0.1991], ["P", "8b", 0.0087, 0.0178, 0.374], ["P", "8b", 0.1808, 0.6967, 0.441]], "relaxed_in": "r²SCAN", "starting_structure": "a measured one from the Crystallography Open Database"}, "ground_state": {"method": "r²SCAN", "program": "our DFT code", "energy_above_hull_meV_per_atom": 0, "magnetic_order": "none"}, "notes_on_the_results": {"notes": ["Charges from +3 to −1 were calculated, in a supercell of 96 atoms whose images lie 10.1 Å apart. There, at one mean-value k-point, away from Γ, VASP relaxed 15 defect structures with PBEsol, and then, with r²SCAN, the best at each charge that the defect held. A relaxation stops, often at its first step in the second functional, once it is predicted to gain under 4 meV more in the first or 8 meV in the second, and that gain is counted. One that runs out of steps may have up to 50 meV left. The size correction (after Kumagai and Oba) uses a static permittivity of 9.5 to 10.2 by axis. Of two sites it is on the one that is lowest at a charge of +1, by 0.15 eV in PBEsol. Its other charges were started only there, and on another site its levels may differ.", "Aligned by the mean electrostatic potential, HSE06's valence-band top lies 0.30 eV below r²SCAN's, and its conduction-band bottom 0.20 eV above r²SCAN's, whose gap is 1.65 eV with the supercell's settings. Unless it is said below, a deep level stays put while those edges move, so its depth changes by that edge's shift.", "At a charge of +1, its 2 nearest P (at first 2.17 to 2.22 Å away) move about 0.45 Å inwards, and its 2 nearest Zn (at first 2.38 Å away) move about 0.45 Å outwards. At a charge of 0, with one unpaired electron and 65% of the atoms' spin on two P, its 2 nearest P (at first 2.17 to 2.22 Å away) move by up to 0.3 Å inwards, and its 2 nearest Zn (at first 2.38 Å away) move about 0.3 Å outwards. At a charge of −1, its 2 nearest P (at first 2.17 to 2.22 Å away) move about 0.2 Å inwards, and its 2 nearest Zn (at first 2.38 Å away) move by up to 0.3 Å outwards and 0.5 Å inwards.", "At a charge of −1 the defect can capture a hole from the valence-band top, which frees 1.37 eV. The atoms then move, by 7.9 amu^½ Å in mass-weighted distance, and give 0.35 eV to phonons, so the emission peaks at 1.02 eV. By the forces that set off that motion, the phonons' mean energy is 17 meV, and so the Huang–Rhys factor is 21. That makes the band 0.18 eV wide at half its height in the cold, and 0.32 eV at 300 K. The two states' parabolas cross 0.73 eV up, which is the classical barrier to capture without light. Any error in HSE06's gap passes into these energies. Stiff modes rule the phonons' mean energy, so the Huang–Rhys factor is a lower bound. In our tests in GaN, this method's emission peaks were 0.15 to 0.9 eV too low."]}, "run_times": {"this_property": ["Our DFT code, r²SCAN single point (24 atoms, 32 k-points): 16 s on 4 vCPUs (AMD EPYC).", "Our DFT code, HSE06 single point with band energies (24 atoms, 36 k-points, bands at 1 k-point): 2.8 min on 16 vCPUs (AMD EPYC).", "Our DFT code, r²SCAN single point with band energies (24 atoms, 36 k-points, bands at 4 k-points): 17 s on 4 vCPUs (AMD EPYC).", "Our DFT code, r²SCAN DFPT Γ-point phonons, permittivity and Born charges with their ground state (24 atoms, 32 k-points, further k-points of its own for the field's response): 2.4 min on 16 vCPUs (AMD EPYC).", "pydefect, finite-size charge corrections, 15 runs: 2 to 3 s each on 4 vCPUs, summing to 35 s.", "Its runs, timed or not, include those on the perfect crystal, and any on an element, but not those behind its hull of competing phases."]}}